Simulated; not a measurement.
{"formula": "Pr2GeO4(CN2)", "space_group": "P-1", "property": "Bader charges", "method": {"name": "r²SCAN, with Bader's analysis of the density", "program": "our DFT code", "known_error": "In our tests on ten compounds of lanthanides with 4f in the core, our DFT code's charge on the lanthanide was 0.03 to 0.08 e higher than VASP's, and no other element's differed by more."}, "notes": ["Sites are numbered by element in the order of the structure's list, and are given only where an element's atoms differ by 0.05 e or more.", "A Bader charge is not an oxidation state: in a salt it's usually smaller, and in an alloy it also counts how the atoms share the space.", "Our own script averages the atoms' charges, and gives any maximum of the density on a bond between two like atoms of a non-metal or metalloid to those atoms.", "The remaining notes are on the crystal's structure and ground state.", "Pr is calculated as trivalent, with its 4f electrons held in the core, so their moment and levels are left out. Its PAW file is pslibrary's, regenerated with an added f projector that was set by agreement with VASP.", "Pr's filled 4f level can really lie above the anions' bands, and narrow the gap greatly.", "The gap in r²SCAN is usually too narrow, unless a real 4f level lies inside it."], "structure": {"cell": {"a": 6.599, "b": 6.775, "c": 6.921, "alpha": 85.74, "beta": 72.18, "gamma": 73.7}, "sites": [["Pr", "2i", 0.0427, 0.1739, 0.2229], ["Pr", "2i", 0.4299, 0.2624, 0.6656], ["Ge", "2i", 0.4572, 0.7941, 0.8197], ["C", "2i", 0.0671, 0.6745, 0.3097], ["O", "2i", 0.2116, 0.9947, 0.8869], ["O", "2i", 0.3529, 0.1086, 0.3797], ["O", "2i", 0.3783, 0.6297, 0.6891], ["O", "2i", 0.3938, 0.2764, 0.0104], ["N", "2i", 0.0208, 0.4388, 0.7439], ["N", "2i", 0.1477, 0.7947, 0.367]], "relaxed_in": "r²SCAN", "starting_structure": "a calculated one from the Open Quantum Materials Database"}, "values": {"mean_charges_e": {"Pr": 2.28, "Ge": 2.4, "C": 1.74, "O": -1.36, "N": -1.62}, "charges_of_unlike_sites_e": {"O1": -1.36, "O2": -1.38, "O3": -1.37, "O4": -1.33}, "mean_basin_volumes_Å3": {"Pr": 17.3, "Ge": 8.2, "C": 6.4, "O": 14.7, "N": 16.8}}, "ground_state": {"method": "r²SCAN", "program": "our DFT code", "energy_above_hull_meV_per_atom": 7, "magnetic_order_without_4f_moments": "none"}, "run_times": {"this_property": ["Our DFT code, r²SCAN single point with Bader charges (20 atoms, 150 k-points): 24 s on 16 vCPUs (Intel Xeon)."]}}